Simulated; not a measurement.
{"formula": "SrMgZnIn2", "space_group": "I-4m2", "property": "optical response and colour of a metal", "method": {"name": "r²SCAN", "program": "dft", "known_error": "In our tests on 21 metals, its reflectance near 633 nm missed the measured one by 4 percentage points in the median, but by 19 to 28 in copper, TiN and AuAl₂, and in an earlier test by 38 in VN."}, "notes": ["The spectrum is that of independent particles, without local fields or spin–orbit coupling. The free electrons' damping isn't calculated, but taken as 0.1 eV. The transitions between bands are smeared by 0.1 eV, and their lifetimes, which would smooth peaks and dips, are left out.", "A reflectance is a flat surface's at normal incidence, and the colour is that of its mirror reflection in daylight. They and ε are means over polarisations. The film is free-standing and has that mean ε, and the sunlight is AM1.5G. The sphere is far smaller than the wavelength, and a value for a range is a mean over photon energy. The dip is the lowest clear local minimum from 390 to 750 nm, and its place is only rough.", "The lowest plasmon is taken as the first energy at which ε₁ rises through zero with an ε₂ under 2, or under 5 if that zero is sharp. The strongest peak of energy loss can lie far higher. Over 8 eV ε₁ often grazes zero, so the plasmon can be many eV wide, and another zero could have counted. Its energy hasn't been tested against measurement."], "values": {"unscreened_plasma_energy_of_free_electrons_eV": 5.29, "least_unscreened_plasma_energy_over_polarisations_eV": 5.08, "polarisation_of_plasmon_and_onset": "along c", "lowest_plasmon_eV": 11.03, "interband_onset_eV": null, "reflectance_percent": {"450 nm": 52, "550 nm": 61, "633 nm": 57, "650 nm": 57}, "permittivity_at_633_nm": {"ε1": -0.86, "ε2": 23}, "dip_in_reflectance": {"wavelength_nm": 420, "reflectance_percent": 51}, "interband_ε2": {"0.5 eV": 26, "0.75 eV": 18, "1 eV": 13, "1.25 eV": 13, "1.5 eV": 16, "2 eV": 23, "3 eV": 15, "5 eV": 3.8}, "plasmonic_quality_−ε1/ε2_at_633_nm": 0.04, "colour_CIELAB": {"L*": 81, "a*": -5, "b*": 6, "C*": 8}, "sunlight_absorbed_by_an_opaque_piece_percent": 41, "daylight_through_a_10_nm_film_percent": 21, "width_of_hyperbolic_range_eV": 0.0, "absorption_of_a_small_sphere_in_water_um2_per_um3": {"400 to 700 nm": 16, "700 to 1350 nm": 7.4}, "mean_interband_ε2_from_800_to_2500_nm": 16}, "structure": {"cell": {"a": 4.606, "c": 12.245}, "sites": [["Sr", "2a", 0, 0, 0], ["Mg", "2c", 0, 0.5, 0.25], ["Zn", "2d", 0, 0.5, 0.75], ["In", "4e", 0, 0, 0.384]], "relaxed_in": "r²SCAN", "starting_structure": "a calculated one from the Alexandria database"}, "ground_state": {"method": "r²SCAN", "program": "dft", "energy_above_hull_meV_per_atom": 75, "magnetic_order": "none"}, "notes_on_the_results": {"notes": ["The free electrons' plasma energy is 5.29 eV (5.1 across c and 5.7 along c). The plasmon is given for light polarised along c, where the crystal conducts best. That polarisation's ε₁ first rises through zero at 1.41 eV, but with an ε₂ of 16 that is too damped to count as a plasmon. The lowest zero that is sharp, or has little loss, is the plasmon at 11.03 eV.", "Up to 8 eV, the mean ε₂ of the transitions between bands has a local peak of 24 at 1.9 eV. For light polarised along c, the ε₂ of the transitions between bands is already over 1 at 0.3 eV, the lowest energy that is looked at, so no onset is given. A clear window, in which it stays under 1 just above the plasmon, is looked for only where the plasmon lies under 5 eV.", "At 633 nm, by axis, ε is 0.92 + 23i across c and −4.4 + 24i along c. Depending on the polarisation, it reflects 55% across c and 60% along c, a contrast of 5 points.", "Between 0.5 and 5 eV, a small sphere of it in water absorbs with its most prominent peak at 1.27 eV, where its cross-section for each volume is 8.8 μm² per μm³ and ε is −5.7 + 13i for the polarisation that absorbs most. By 5 eV that cross-section has risen further, to 130. The sphere's plasmon needs ε₁ near −3.5 and a small ε₂.", "From 1.76 eV to 2.03 eV, ε₁ is negative for one polarisation and positive for another, and that is the widest of several such stretches. But to count as hyperbolic it has to be larger in size than ε₂ in both, and no such range is 0.05 eV wide. Within that stretch it comes nearest at 1.87 eV, where ε is 3.2 + 24i across c and −3.1 + 25i along c."]}, "run_times": {"this_property": ["r²SCAN single point with independent-particle optics (5 atoms, 512 k-points, 72 bands, k·p interpolation between the k-points): 56 s on 4 vCPUs (AMD EPYC)."]}}